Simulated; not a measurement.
{"formula": "K3CeDy3Se8", "space_group": "R-3m", "property": "refractive index and optical absorption", "method": {"name": "r²SCAN+rVV10 by independent particles, moved to HSE06's gap, without excitons, local fields, phonons or spin–orbit coupling", "program": "our DFT code", "known_error": "We have no test with 4f electrons held in the core, and in our tests on 54 other crystals with direct gaps over 1.2 eV, it missed the refractive index measured below the gap by 3% on average."}, "notes": ["The 4f electrons of Dy are held in the core, so every transition from or to them is missing, and the real crystal can absorb light below these onsets. r²SCAN+rVV10 misplaces the f levels of Ce, so the transitions from or to them are unreliable.", "The onsets share the error of HSE06's gap. In our three tests on gaps that end in an empty f level, HSE06 without spin–orbit coupling lay 0 to 1.1 eV above the measured optical gap.", "The remaining notes are on the crystal's structure and ground state.", "Dy is calculated as trivalent, with its 4f electrons held in the core, so their moment and levels are left out. Its PAW file is pslibrary's, regenerated with an added f projector that was set by agreement with VASP.", "r²SCAN leaves the 4f electron of trivalent Ce at the Fermi level, which can make an insulator a metal. A partly filled 4f shell has several states in r²SCAN, and a calculation can end in one that is up to 0.1 eV per atom above the lowest."], "caution": "Some of these results are doubtful; see the notes after them.", "values": {"refractive_index_at_long_wavelengths": 2.3, "electronic_permittivity": 5.28, "refractive_index_at_589_nm": 2.54, "refractive_index_at_589_nm_by_polarisation": {"across c": 2.66, "along c": 2.27}, "birefringence_at_long_wavelengths": 0.216, "birefringence_at_589_nm": 0.386, "abbe_number": null, "onset_of_direct_absorption_at_1_per_μm_eV": 2.39, "onset_above_band_gap_eV": 0.42, "onset_of_direct_absorption_at_10_per_μm_eV": 2.58, "direct_absorption_at_589_nm_per_μm": 0.089, "efficiency_of_an_ideal_solar_cell_0.5_μm_thick_by_direct_absorption_percent": 13.6}, "structure": {"cell": {"a": 8.303, "c": 22.868}, "sites": [["K", "9d", 0.5, 0, 0.5], ["Ce", "3a", 0, 0, 0], ["Dy", "9e", 0.5, 0, 0], ["Se", "6c", 0, 0, 0.2645], ["Se", "18h", 0.1669, 0.8331, 0.0682]], "relaxed_in": "r²SCAN+rVV10", "starting_structure": "a calculated one from the Alexandria database"}, "ground_state": {"method": "r²SCAN+rVV10", "program": "our DFT code", "energy_above_hull_meV_per_atom": 33, "magnetic_order_without_the_4f_moments_of_Dy": "none"}, "notes_on_the_results": {"notes": ["Every transition is moved up by 0.96 eV, which makes the least direct gap 2.04 eV, as in HSE06. The band gap in HSE06 is 1.97 eV, and without phonons nothing is absorbed between the two.", "The transition across r²SCAN+rVV10's least direct gap, at Γ, is forbidden or nearly so: its Kane energy 2|p|²/m is under 0.01 eV. The first transition at that point whose mean Kane energy is 1 eV or more lies 1.79 eV higher.", "Direct absorption that is under 1 per μm, but can still matter in a thick piece, begins at the least direct gap of 2.04 eV.", "Some polarisation reaches 1 per μm at 2.37 eV, and at 2.52 eV all of them do, a spread of 0.14 eV. By axis, it is first reached at 2.37 eV across c and 2.52 eV along c.", "Up to 9 eV, the mean ε₂, smoothed by 0.1 eV, has peaks of 2.7 at 2.9 eV, 7.6 at 4.6 eV, 7.9 at 7.4 eV and 7.2 at 8.3 eV.", "Light of 589 nm lies above the direct gap, so the index there is the real part of a complex one, which we haven't tested and which can change fast with the wavelength. The mean index rises by 0.4146 from 656 to 486 nm, for an Abbe number of 3.7, which doesn't count, since the crystal absorbs at or near those wavelengths.", "Sunlight (AM1.5G) offers 15.2 mA/cm² above the band gap of 1.97 eV, of which a film 500 nm thick on a mirror, with no reflection at its front, absorbs 8.9 by direct transitions. With only the radiative loss of a perfect absorber with that gap, a film's efficiency would be 13.6%.", "The remaining notes are on the crystal's structure and ground state.", "At its size, the gap in r²SCAN+rVV10 is typically 20 to 40% too narrow, by our tests, and can be under half the real one.", "Its Ce comes out tetravalent, with no moment, which is doubtful in a compound without N, O, F or Cl: in our tests Ce was trivalent in all 30 such compounds that had a gap and a measured structure, though most of their formulas ask for that. So the real crystal, if it exists, may have moments on Ce, and then a narrower gap or none, whatever the method's usual error."]}, "run_times": {"this_property": ["Our DFT code, HSE06 single point with band energies (15 atoms, 50 k-points, bands at 2 k-points): 5.4 min on 16 vCPUs (Intel Xeon).", "Our DFT code, r²SCAN+rVV10 single point with independent-particle optics (15 atoms, 50 k-points, 207 bands, k·p interpolation between the k-points): 2.2 min on 4 vCPUs (Intel Xeon).", "Our DFT code, r²SCAN+rVV10 single point with independent-particle optics (15 atoms, 50 k-points, 1 k-point for the optics, 52 empty bands): 85 s on 4 vCPUs (Intel Xeon).", "Together these used 1.7 vCPU-hours."]}}